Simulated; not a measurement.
{"formula": "ScMg5", "space_group": "C2/m", "property": "plasma frequency and Fermi velocity", "method": {"name": "r²SCAN", "program": "The DFT code and BoltzTraP2 26.3.1", "known_error": "In our tests on 28 metals, its plasma frequencies missed the measured ones by 13% in the median and were mostly too high, most of all in the magnets Fe and FeSn, at 1.7 and 2.6 times the measured."}, "notes": ["BoltzTraP2 interpolated the bands from 429 irreducible k-points. The sums over the Fermi surface are at 300 K, without spin–orbit coupling. The plasma frequency is Drude's, unscreened. All electrons are taken to have one mean free path λ, which isn't calculated. Correlations that make electrons heavier are left out."], "caution": "The crystal's structure or ground state is in some doubt; see the notes after the results.", "values": {"plasma_frequency_eV": 4.59, "rms_fermi_velocity_1e5_m_per_s": 5.93, "resistivity_times_mean_free_path_1e-16_ohm_m2": 14.7, "lowest_plasma_frequency_eV": 4.1, "highest_plasma_frequency_eV": 4.96, "resistivity_times_mean_free_path_along_best_axis_1e-16_ohm_m2": 12.7, "resistivity_times_mean_free_path_along_worst_axis_1e-16_ohm_m2": 17.7}, "structure": {"cell": {"a": 11.67, "b": 3.612, "c": 6.823, "beta": 107.58}, "sites": [["Sc", "2a", 0, 0, 0], ["Mg", "2c", 0, 0, 0.5], ["Mg", "4i", 0.3293, 0, 0.6669], ["Mg", "4i", 0.3307, 0, 0.1643]], "relaxed_in": "r²SCAN", "starting_structure": "a calculated one from the Alexandria database"}, "ground_state": {"method": "r²SCAN", "program": "dft", "energy_above_hull_meV_per_atom": 23, "magnetic_order": "none"}, "notes_on_the_results": {"notes": ["The plasma frequency is 4.96 eV at 18° from a, 4.68 along b and 4.10 at 18° from the normal to the ab plane, with a root mean square of 4.59. On their own k-mesh, these sums have 0.52 states per eV and atom at the Fermi level.", "The resistivity times λ is 12.7 × 10⁻¹⁶ Ω m² at 14° from a, 14.5 along b and 17.7 at 14° from the normal to the ab plane, with a harmonic mean of 14.7.", "The remaining notes are on the crystal's structure and ground state.", "Another structure of this formula, one from Alexandria in space group Cmmm, lies 14 meV per atom below the crystal."]}, "run_times": {"this_property": ["r²SCAN single point with band energies, 3 runs (6 atoms, 392 k-points): from 4 s (bands at 153 k-points) to 9 s (bands at 429 k-points) on 16 vCPUs, summing to 17 s.", "BoltzTraP2, band interpolation and Boltzmann transport, 2 runs (6 atoms, 5 bands): 5 s (153 irreducible k-points) and 6 s (429 irreducible k-points) on 4 vCPUs (AMD EPYC).", "Together these used 5.3 vCPU-minutes."]}}